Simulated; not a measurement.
{"formula": "Cu2ZnGeTe4", "space_group": "I-42m", "property": "phonon-limited electrical resistivity", "method": {"name": "An attempt at harmonic phonons and their coupling to the electrons by linear response in PBEsol, with spin–orbit coupling", "program": "dft", "known_error": "In our tests on 16 heavy metals it gave 0.6 to 1.3 times the measured resistivities, and typically 0.85 times."}, "notes": ["The second relaxation and the linear response have no dispersion forces.", "The second relaxation has no spin–orbit coupling.", "It's in PBEsol since the DFT code's linear response in r²SCAN doesn't take spin–orbit coupling.", "The remaining notes are on the crystal's structure and ground state.", "r²SCAN+rVV10 puts Cu's and Ag's filled d levels too high, so such a compound's gap is typically 0.6 to 1.1 eV too narrow, and can close."], "values": {"resistivity_300K_microohm_cm": null}, "structure": {"cell": {"a": 5.994, "c": 11.917}, "sites": [["Cu", "4d", 0, 0.5, 0.25], ["Zn", "2a", 0, 0, 0], ["Ge", "2b", 0, 0, 0.5], ["Te", "8i", 0.2487, 0.2487, 0.3674]], "relaxed_in": "r²SCAN+rVV10", "starting_structure": "a calculated one from the Materials Project"}, "ground_state": {"method": "r²SCAN+rVV10", "program": "dft", "energy_above_hull_meV_per_atom": 14, "magnetic_order": "none"}, "notes_on_the_results": {"notes": ["No value is given. Its phonons are real at the calculated wavevectors but come out imaginary between them, as they do in a crystal that is nearly unstable, or on a mesh that is too coarse. One such is 1.1i meV, at q = (0.08, 0, 0) in the reciprocal axes of the cell that is given, which may be a real instability or the interpolation's fault. There were 2 runs, in which the phonons' mesh, the k-points and the Fermi surface's mesh stood for supercells of the following widths. At 12, 36 and 95 Å, some phonons came out imaginary between the calculated wavevectors. At 17, 34 and 101 Å, the run lacked the memory. For the linear response, the crystal was first relaxed again in PBEsol, where its volume is 0.6% smaller."]}, "run_times": {"this_property": ["PBEsol single point, 2 runs (8 atoms): 8 s (75 k-points) and 18 s (432 k-points) on 4 vCPUs (AMD EPYC).", "PBEsol relaxation (8 atoms, 200 k-points, 5 steps): 19 s on 4 vCPUs (AMD EPYC).", "PBEsol+SOC DFPT electron–phonon coupling with its ground state, Boltzmann resistivity and Eliashberg equations, stopped early after an imaginary phonon (8 atoms, 243 k-points, 9-point q-mesh): 4.9 h on 60 vCPUs (Intel Xeon).", "PBEsol+SOC DFPT electron–phonon coupling with its ground state, Boltzmann resistivity and Eliashberg equations, out of memory (8 atoms, 128 k-points, 16-point q-mesh): 2.7 h on 60 vCPUs (Intel Xeon).", "Together these used 455 vCPU-hours."]}}